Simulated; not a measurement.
{"material": "amorphous Ga₄₀Sn₄₀In₂₀ oxide", "family": "amorphous oxide semiconductors", "design": {"base": "In", "second": "Ga", "second_percent": 40, "third": "Sn", "third_percent": 40, "fourth": null, "fourth_percent": 0}, "nominal_atomic_percent": {"Ga": 14.81, "In": 7.41, "O": 62.96, "Sn": 14.81}, "method": "One cell of this glass, which learned potentials quenched from the melt and DFT then relaxed. One cell's values scatter about the glass's. Springs kept the hot anions from pairing. So fast a quench leaves more disorder than a real glass has, and the composition may really crystallise or unmix. VASP then calculated the cells in r²SCAN+rVV10 at one k-point, without spin. A cell counts as relaxed if no force is over 0.15 eV/Å. A learned potential proposes how the ions follow a strain or a field, and directions in which it slides are pinned. That can leave one cell's modulus a fifth too high. The moduli are Voigt's averages, an upper bound. Neighbours are counted within 1.32 times the cation's usual distance to its three nearest anions, and their means are over the cations. The mean bond length averages each kind of bond's median. The formation energy is from the elements' crystals and molecules, whose runs had their own cutoff and k-meshes, with no correction. The electrons' responses are plain r²SCAN's. The spectrum is of independent electrons on a finer mesh, with the empty bands raised by HSE06's shift. Tauc's line is fitted where α is 30,000 to 200,000 per cm, and no gap is given where it ends well below the cells' lowest transitions. The index is at 633 nm, from ε∞ in a finite field, with that spectrum's dispersion.", "check_against_measurements": {"summary": "Against measurements on dense films and bulk glasses of oxides and oxynitrides, this method's mean error, and its root-mean-square error in a change, were: density 1% low and 5% (45 cases); Young's modulus 18% low and 21% (29 cases); index 1% high and 3% (34 cases); dielectric constant κ 3% low and 37% (76 cases); Tauc gap 13% low and 23% (31 cases, and 1 with no value). Over amorphous materials of all sorts, they were 1% high and 2% for 50 bond lengths, and 1% high and 13% for 53 coordination numbers. No formation energy or thermal conductivity was compared.", "properties": {"density": {"bar": "met", "least_change_taken_as_resolved": "12%"}, "Young's modulus": {"bar": "missed, with an error in a change of 21% (23% among films), against a bar of 11% and 64% for predicting no change", "least_change_taken_as_resolved": "26%"}, "refractive index": {"bar": "missed, with an error in a change of 4.1% among films, against a bar of 3.5% and 19% for predicting no change", "least_change_taken_as_resolved": "7%"}, "dielectric constant κ": {"bar": "missed, with an error in a change of 37% (45% among films), against a bar of 15% and 90% for predicting no change", "least_change_taken_as_resolved": "57%"}, "mean bond length": {"bar": "missed, with an error in a change of 2.7% among films, against a bar of 2% and 22% for predicting no change", "least_change_taken_as_resolved": "4%"}, "mean coordination number": {"bar": "missed, with an error in a change of 13% (15% among films), against a bar of 10% and 69% for predicting no change", "least_change_taken_as_resolved": "17%"}}}, "atoms_in_the_cell": {"Ga": 15, "In": 7, "O": 61, "Sn": 14}, "density_g_per_cm3": 6.45, "youngs_modulus_gpa": 130.318, "mean_coordination": 5.5, "mean_bond_length_angstrom": 2.044, "formation_energy_ev_per_atom": -1.866, "bulk_modulus_gpa": 107.797, "shear_modulus_gpa": 50.18, "failures": [], "structure_from_the_learned_potential": {"cubic_cell_side_angstrom": 10.527, "positions_angstrom": {"Ga": [[8.439, 3.877, 8.493], [5.91, 2.593, 7.496], [0.618, 3.668, 10.07], [2.816, 9.54, 4.808], [2.602, 7.441, 7.512], [2.308, 0.284, 7.519], [7.816, 0.001, 6.749], [3.783, 8.023, 2.498], [6.182, 6.943, 0.347], [10.49, 1.247, 8.541], [5.11, 6.254, 8.014], [0.529, 7.042, 9.241], [3.094, 4.779, 4.588], [8.065, 4.259, 5.417], [7.746, 8.4, 2.794]], "In": [[5.908, 5.35, 3.003], [7.524, 1.392, 3.608], [10.486, 9.116, 5.66], [8.686, 1.92, 0.647], [8.239, 7.084, 7.602], [0.176, 3.982, 2.746], [3.111, 5.442, 0.378]], "O": [[4.579, 4.366, 1.425], [0.194, 5.659, 10.362], [2.541, 6.731, 1.809], [3.617, 10.152, 8.836], [6.933, 5.225, 1.006], [2.186, 8.613, 3.359], [0.282, 7.244, 4.849], [1.389, 2.437, 3.595], [7.157, 3.945, 3.909], [8.742, 0.816, 5.325], [6.246, 1.458, 5.149], [6.293, 0.849, 7.759], [6.426, 6.288, 6.74], [0.737, 8.668, 1.096], [1.761, 3.713, 1.245], [5.341, 7.182, 1.967], [7.437, 2.848, 9.728], [2.238, 2.005, 8.23], [9.028, 10.398, 0.85], [4.288, 1.788, 0.58], [2.246, 7.71, 9.401], [9.515, 1.516, 2.837], [6.315, 9.319, 6.434], [8.759, 8.828, 6.586], [7.866, 7.724, 0.925], [6.783, 8.117, 8.986], [6.344, 10.208, 10.249], [7.471, 3.434, 6.978], [4.497, 5.982, 4.512], [9.866, 3.654, 4.862], [7.065, 7.181, 4.022], [9.448, 3.82, 1.06], [3.831, 3.351, 3.667], [3.941, 9.301, 1.058], [3.229, 0.535, 5.79], [0.481, 0.827, 6.703], [4.428, 7.973, 7.33], [1.758, 0.548, 1.378], [4.472, 3.084, 6.405], [4.852, 6.304, 9.805], [0.877, 6.579, 7.44], [9.023, 5.564, 6.335], [8.164, 5.568, 9.168], [1.064, 10.203, 8.919], [9.529, 8.801, 3.165], [1.959, 4.146, 6.015], [1.468, 5.355, 3.844], [2.012, 8.947, 6.458], [9.794, 6.006, 2.433], [0.073, 1.878, 10.295], [9.488, 7.944, 9.177], [8.764, 0.286, 8.49], [4.077, 0.822, 3.042], [3.518, 5.686, 7.339], [2.172, 4.49, 9.355], [6.712, 1.962, 1.638], [10.16, 3.343, 8.328], [0.801, 10.434, 4.233], [4.453, 8.77, 4.239], [6.772, 10.0, 2.729], [5.01, 3.606, 8.841]], "Sn": [[5.376, 0.229, 1.429], [5.441, 9.61, 8.32], [4.4, 1.809, 4.818], [5.748, 3.301, 0.233], [8.864, 5.732, 0.628], [5.65, 7.675, 5.393], [0.051, 10.295, 2.221], [2.827, 2.19, 2.062], [0.775, 7.268, 2.827], [2.245, 9.593, 10.432], [3.042, 3.72, 7.75], [0.044, 1.683, 4.918], [8.26, 9.358, 9.902], [0.408, 5.456, 5.763]]}}, "structure_relaxed_by_dft": {"cubic_cell_side_angstrom": 10.493, "positions_angstrom": {"Ga": [[8.417, 3.87, 8.447], [5.895, 2.589, 7.466], [0.621, 3.664, 10.032], [2.794, 9.523, 4.795], [2.605, 7.406, 7.485], [2.295, 0.265, 7.506], [7.774, 0.019, 6.723], [3.792, 8.023, 2.503], [6.159, 6.974, 0.294], [10.436, 1.233, 8.524], [5.088, 6.074, 7.984], [0.524, 7.007, 9.199], [3.088, 4.739, 4.591], [8.002, 4.284, 5.385], [7.716, 8.374, 2.813]], "In": [[5.86, 5.342, 2.962], [7.521, 1.43, 3.595], [10.425, 9.07, 5.584], [8.639, 1.914, 0.631], [8.201, 7.071, 7.574], [0.15, 3.944, 2.728], [3.08, 5.47, 0.345]], "O": [[4.53, 4.371, 1.413], [0.194, 5.638, 10.345], [2.567, 6.703, 1.834], [3.597, 10.067, 8.816], [6.885, 5.214, 0.965], [2.163, 8.618, 3.331], [0.313, 7.202, 4.824], [1.418, 2.439, 3.592], [7.116, 3.929, 3.866], [8.732, 0.841, 5.319], [6.239, 1.431, 5.142], [6.225, 0.834, 7.744], [6.416, 6.2, 6.715], [0.72, 8.622, 1.102], [1.742, 3.716, 1.234], [5.365, 7.202, 1.949], [7.391, 2.822, 9.658], [2.3, 1.971, 8.272], [9.011, 10.37, 0.874], [4.286, 1.81, 0.55], [2.252, 7.653, 9.389], [9.516, 1.552, 2.83], [6.312, 9.247, 6.436], [8.745, 8.815, 6.588], [7.875, 7.703, 0.947], [6.749, 8.047, 9.011], [6.331, 10.15, 10.227], [7.464, 3.394, 6.927], [4.477, 5.967, 4.495], [9.811, 3.658, 4.839], [7.048, 7.139, 4.038], [9.368, 3.816, 1.057], [3.854, 3.341, 3.64], [3.936, 9.278, 1.046], [3.238, 0.539, 5.79], [0.502, 0.868, 6.709], [4.436, 7.891, 7.313], [1.756, 0.556, 1.364], [4.451, 3.075, 6.369], [4.79, 6.313, 9.763], [0.874, 6.538, 7.406], [8.986, 5.56, 6.318], [8.139, 5.556, 9.135], [1.037, 10.146, 8.904], [9.494, 8.807, 3.217], [1.902, 4.053, 5.986], [1.468, 5.31, 3.828], [1.997, 8.918, 6.446], [9.754, 5.993, 2.436], [0.066, 1.881, 10.268], [9.455, 7.922, 9.149], [8.711, 0.295, 8.485], [4.059, 0.807, 3.022], [3.475, 5.639, 7.228], [2.158, 4.496, 9.294], [6.682, 1.984, 1.63], [10.146, 3.337, 8.277], [0.825, 10.433, 4.241], [4.437, 8.737, 4.246], [6.761, 9.99, 2.726], [5.032, 3.731, 8.767]], "Sn": [[5.366, 0.247, 1.421], [5.416, 9.534, 8.299], [4.398, 1.791, 4.791], [5.735, 3.345, 0.222], [8.826, 5.732, 0.633], [5.607, 7.61, 5.403], [0.068, 10.267, 2.237], [2.826, 2.203, 2.036], [0.805, 7.215, 2.812], [2.23, 9.548, 10.407], [3.005, 3.686, 7.704], [0.073, 1.712, 4.931], [8.248, 9.324, 9.898], [0.398, 5.419, 5.74]]}}, "run_times": ["melt and quench on the learned potential PET-MAD-S 1.6 (with VASP's single points, to correct its pressure), 5 runs (97 to 100 atoms): 2,343 to 4,164 s each on 16 vCPUs (AMD EPYC, Intel Xeon).", "r²SCAN+rVV10 relaxation in VASP, 6 runs (97 to 100 atoms): 695 to 7,281 s each on 16 vCPUs (AMD EPYC, Intel Xeon).", "r²SCAN response to a field in VASP, 4 runs (97 to 100 atoms): 1,535 to 2,783 s each on 16 vCPUs (AMD EPYC, Intel Xeon).", "r²SCAN+rVV10 force constants in VASP, 4 runs (97 to 100 atoms): 1,388 to 2,500 s each on 16 vCPUs (AMD EPYC, Intel Xeon).", "r²SCAN+rVV10 elastic constants in VASP, 6 runs (97 to 100 atoms): 2,523 to 3,391 s each on 16 vCPUs (AMD EPYC, Intel Xeon).", "HSE06 levels in VASP, 4 runs (97 to 100 atoms): 221 to 353 s each on 16 vCPUs (AMD EPYC, Intel Xeon).", "r²SCAN optical spectrum in VASP, 4 runs (97 to 100 atoms): 1,130 to 1,802 s each on 16 vCPUs (AMD EPYC, Intel Xeon).", "r²SCAN response to a field in VASP (again, by damped steps, as the Born charges had missed their sum rule) (100 atoms): 5,470 s on 16 vCPUs (AMD EPYC).", "melt and quench on the learned potential PET-MAD-S 1.6 (100 atoms): 6,092 s on 4 vCPUs (Intel Xeon)."]}